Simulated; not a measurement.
{"property": "hyperfine couplings of a paramagnetic defect, as ESR and ENDOR would see them", "host": "α-Al₂O₃", "formula": "Al2O3", "defect": "Si on a site of Al next to a vacancy of Al", "symbol": "Si_Al–v_Al", "charge": 1, "spin_S": "3/2", "method": "Every coupling is calculated by DFT, and not measured, in the plane-wave PAW program VASP 6.6.1 (a patched build), with the tensors as in Szász, Hornos, Marsman and Gali (Phys. Rev. B 88, 075202). Each is under its method's name: the screened hybrid HSE06; DD-PBE0, an unscreened hybrid with a share of 1/ε∞ = 0.322 of exact exchange (with ε∞ from r²SCAN in our DFT code); the meta-GGA r²SCAN; or the GGA PBEsol. With less exact exchange a trapped carrier tends to spread further. The cell has 190 sites, on r²SCAN's lattice from our DFT code, with the Γ point alone, a cutoff of 400 eV and the PAW files Al_GW, O and Si_GW. The starting structure and the spin came from an earlier search over sites, shapes and spins, in r²SCAN and HSE06 in our DFT code. HSE06 relaxed it at that spin, aiming at forces under 0.05 eV/Å. Each method was then made self-consistent at that one structure and spin, from HSE06's orbitals. The contact term includes VASP's perturbative term for the core's polarisation at O, which VASP finds with a GGA's potential in every method. It leaves out the frozen core's polarisation at Al and Si. No zero-field splitting is given, since this method can't give one for spins on heavier atoms or on separate anions. The calculation is scalar-relativistic, with no spin–orbit coupling, and so has no g shift and no orbital term. It has no vibrations either. Nuclear spins, moments and abundances are from EasySpin's table, after Stone (IAEA INDC(NDS)-0658 and 0650).", "lab_check": "For nuclei other than transition-metal guests' own, the method passed its check against 73 measured couplings of 45 centres: HSE06's median error in a coupling's size was 7%, with 65 within 30%. DD-PBE0's was 7%, r²SCAN's 10% and PBEsol's 19%. HSE06's median error in 16 measured quadrupole couplings' sizes was 8%, and 58 of 71 centres had the point group of their source's model. Signs weren't checked, and many of the measured values were read from abstracts or from others' tables. Another 8 measured centres have no finished calculation.", "known_error": "In tests in HSE06 on a few centres, the largest coupling of the atom with the most spin changed by up to 7% in a cell twice as large (5 centres, in SiC, AlN, Si₃N₄ and HfO₂), by up to 3% with a higher cutoff and finer grids (9 centres), and by under 1% when relaxed further (10). In the first two of those tests, weaker couplings changed by up to 11% and 6%. All of those were at the Γ point. For five more centres in smaller cells of InGaZnO₄, In₂O₃ and ZnO, three of them at a mean-value point, the higher cutoff and finer grids changed none by over 4%. In narrower gaps the spin reaches further, and the errors are larger: for Se⁺ in Si, in PBEsol, 512 sites on a mesh changed the nearest Si's coupling by about 20%, and a weaker one by over a factor of two. Each PAW file was tested on a few small radicals or free ions, against all-electron X2C in PySCF in the same functional, with the coupling's operator by our own code. Each isotope below has VASP's error in a for the worst test with s-like spin, and for the worst with pure p or d spin, whose a comes from polarisation alone, where there was such a test. Those errors are percentages of the all-electron HSE06 value, and a positive one lies on the side away from zero. With p or d spin, much of r²SCAN's and PBEsol's difference from HSE06 in a is this error in the core's treatment, so b and the atoms' spins compare the functionals more fairly. The field gradients weren't tested in that way. Quadrupole couplings of B, Zn, Ga, Ge and In may be somewhat off. Searching 61 defects again, with three times the random moves, found a lower state at 7 of their 183 stable charges (4%).", "definitions": "Couplings are for H = S·A·I, with the state's whole spin S, and include the sign of the isotope's magnetic moment. The isotropic part a is the contact term. The axial part b is half of the dipolar principal value of largest size, so an axial tensor has a + 2b along its axis and a − b across it. At g = 2, 28.0 MHz splits a line by 1 mT. Vzz is the electric field gradient's principal value of largest size, and η is |Vxx − Vyy|/|Vzz|. In the methods other than HSE06, b and Vzz are from the principal values whose axes lie nearest to HSE06's. An atom's spin is the net spin, in electrons, of all the space that is nearer to it than to any other atom, so a vacancy's is shared among its neighbours. The parts by angular momentum are those within its PAW sphere, which misses much of a diffuse orbital and can take in some of a neighbour's. Places are in Å from the defect's middle. They and the axes are in the Cartesian frame of the primitive cell below. A small v is a vacancy.", "notes": ["Another state, with Sz = 1/2, was relaxed too, and in HSE06 lies 0.01 eV below this one, which is too close to tell which is the ground state. That one has opposed spins, and so is a mixture of spin states, whose own energies usually lie further apart.", "The quadrupole coupling of Al may be somewhat too small, through its PAW file."], "structure_in_HSE06": {"in_words": "One Si lies on a 6-fold site of Al, with 6 O at 1.77 to 1.87 Å. A 6-fold site of Al is empty, 2.45 Å from the Si.", "atoms_as_element_x_y_z_spin": ["Si 0.00 0.00 -1.22 0.00", "O 0.73 -1.27 -0.24 0.01", "O 0.74 1.27 -0.24 0.01", "O -1.47 0.01 -0.24 0.01", "O -0.70 -1.40 -2.24 0.00", "O -0.86 1.31 -2.24 0.00", "O 1.57 0.09 -2.24 0.00", "O 1.88 -0.12 2.08 0.79", "O -1.04 -1.56 2.08 0.79", "O -0.83 1.68 2.08 0.79"]}, "spin_on_all_atoms_by_element": {"HSE06": {"Al": -0.04, "O": 3.04, "Si": 0.0}, "DD-PBE0": {"Al": -0.04, "O": 3.04, "Si": 0.0}, "r²SCAN": {"Al": -0.04, "O": 3.04, "Si": 0.0}, "PBEsol": {"Al": -0.01, "O": 3.01, "Si": 0.0}}, "isotopes": {"²⁹Si": {"I": "1/2", "γ/2π_MHz/T": -8.465, "natural_abundance_percent": 4.6832, "tests_on_radicals": {"with s-like spin": {"all_electron_a_in_HSE06_MHz": -416, "VASP's_error_percent": {"HSE06": 1, "r²SCAN": -5, "PBEsol": 2}}, "with pure p spin": {"all_electron_a_in_HSE06_MHz": -145, "VASP's_error_percent": {"HSE06": 3, "r²SCAN": -15, "PBEsol": 8}}, "VASP's_error_in_b_in_HSE06_percent": -1}}, "¹⁷O": {"I": "5/2", "γ/2π_MHz/T": -5.774, "Q_barn": -0.0256, "natural_abundance_percent": 0.038, "tests_on_radicals": {"with s-like spin": {"all_electron_a_in_HSE06_MHz": -275, "VASP's_error_percent": {"HSE06": 3, "r²SCAN": 15, "PBEsol": 6}}, "with pure p spin": {"all_electron_a_in_HSE06_MHz": -58.8, "VASP's_error_percent": {"HSE06": 5, "r²SCAN": 69, "PBEsol": 19}}, "VASP's_error_in_b_in_HSE06_percent": 2}}, "²⁷Al": {"I": "5/2", "γ/2π_MHz/T": 11.103, "Q_barn": 0.1466, "natural_abundance_percent": 100.0, "tests_on_radicals": {"with s-like spin": {"all_electron_a_in_HSE06_MHz": 640, "VASP's_error_percent": {"HSE06": -1, "r²SCAN": -5, "PBEsol": 0}}, "with pure p spin": {"all_electron_a_in_HSE06_MHz": -118, "VASP's_error_percent": {"HSE06": 4, "r²SCAN": 11, "PBEsol": -4}}, "VASP's_error_in_b_in_HSE06_percent": 0}}}, "about_the_shells": "No symmetry was imposed on the runs. The approximate point group has those of the crystal's operations that keep the nearby atoms within 0.07 Å (0.2 Å in a flexible network, if its bonds match), and the main spins and their couplings within 15%, in HSE06 or on a mesh if one was run. Spins and tensors are averaged over it, since the supercell and its k-point often have less symmetry than the defect. Where they split like nuclei by more than that, the group found is too low. A shell is the nuclei of one element that lie about as far from the defect's middle and whose principal values match within about 5% of the largest, by symmetry or by chance. Its values are their mean, and its place, neighbours and axis are those of one of them. Only the defect's own atoms, those with the most spin and the most strongly coupled are given, and none that lies nearly as close to the defect's image in the next cell. The values are for one frozen structure, whose spin can be gathered on fewer atoms than ESR finds. A real centre that hops or tunnels between like distortions shows their average, and one on another of the host's sites may differ.", "approximate_point_group": "C3", "shells": [{"nucleus": "²⁹Si", "count": 1, "role": "the defect's own", "place_Å": "0.00 0.00 -1.22", "from_the_nearest_atom_with_the_most_spin_Å": 3.8, "neighbours": "6 O at 1.77 to 1.87 Å", "spin_on_each_atom": {"HSE06": 0.0, "DD-PBE0": 0.0, "r²SCAN": -0.001, "PBEsol": -0.001}, "isotropic_a_MHz": {"HSE06": 0.62, "DD-PBE0": 0.48, "r²SCAN": 1.38, "PBEsol": 1.89}, "axial_b_MHz": {"HSE06": -0.16, "DD-PBE0": -0.17, "r²SCAN": -0.15, "PBEsol": -0.13}, "principal_values_in_HSE06_MHz": [0.78, 0.78, 0.3], "axis_of_b_in_HSE06": "0.00 0.00 1.00"}, {"nucleus": "¹⁷O", "count": 3, "role": "the one with the most spin in HSE06", "place_Å": "-0.83 1.68 2.08", "neighbours": "3 Al at 1.87 to 1.94 Å", "spin_on_each_atom": {"HSE06": 0.786, "DD-PBE0": 0.818, "r²SCAN": 0.722, "PBEsol": 0.618}, "spin_in_its_sphere_in_HSE06": {"s": 0.012, "p": 0.642}, "isotropic_a_MHz": {"HSE06": -16.0, "DD-PBE0": -17.9, "r²SCAN": -30.4, "PBEsol": -8.88}, "core's_part_of_a_in_HSE06_MHz": 34.0, "axial_b_MHz": {"HSE06": -40.7, "DD-PBE0": -42.2, "r²SCAN": -37.8, "PBEsol": -31.7}, "principal_values_in_HSE06_MHz": [-97.4, 24.8, 24.6], "axis_of_b_in_HSE06": "-0.36 0.93 -0.02", "quadrupole_coupling_eQVzz/h_MHz": {"HSE06": -13.2, "DD-PBE0": -13.8, "r²SCAN": -11.8, "PBEsol": -9.31}, "η_in_HSE06": 0.22}, {"nucleus": "¹⁷O", "count": 3, "place_Å": "3.80 -1.34 2.07", "from_the_nearest_atom_with_the_most_spin_Å": 2.28, "neighbours": "4 Al at 1.86 to 2.07 Å", "spin_on_each_atom": {"HSE06": 0.152, "DD-PBE0": 0.138, "r²SCAN": 0.161, "PBEsol": 0.172}, "spin_in_its_sphere_in_HSE06": {"s": 0.005, "p": 0.134}, "isotropic_a_MHz": {"HSE06": -11.7, "DD-PBE0": -12.5, "r²SCAN": -13.4, "PBEsol": -8.24}, "core's_part_of_a_in_HSE06_MHz": 7.24, "axial_b_MHz": {"HSE06": -8.85, "DD-PBE0": -8.13, "r²SCAN": -9.26, "PBEsol": -9.35}, "principal_values_in_HSE06_MHz": [-29.4, -2.91, -2.83], "axis_of_b_in_HSE06": "0.82 -0.56 -0.11", "quadrupole_coupling_eQVzz/h_MHz": {"HSE06": 3.53, "DD-PBE0": 3.4, "r²SCAN": 3.47, "PBEsol": 3.46}, "η_in_HSE06": 0.8}, {"nucleus": "²⁷Al", "count": 3, "place_Å": "0.01 2.78 3.43", "from_the_nearest_atom_with_the_most_spin_Å": 1.93, "neighbours": "6 O at 1.82 to 2.00 Å", "spin_on_each_atom": {"HSE06": -0.007, "DD-PBE0": -0.007, "r²SCAN": -0.006, "PBEsol": -0.003}, "spin_in_its_sphere_in_HSE06": {"s": -0.003, "p": -0.004, "d": -0.001}, "isotropic_a_MHz": {"HSE06": -8.25, "DD-PBE0": -8.45, "r²SCAN": -7.32, "PBEsol": -6.55}, "axial_b_MHz": {"HSE06": 0.46, "DD-PBE0": 0.48, "r²SCAN": 0.38, "PBEsol": 0.3}, "principal_values_in_HSE06_MHz": [-8.79, -8.62, -7.33], "axis_of_b_in_HSE06": "0.19 0.84 0.52", "quadrupole_coupling_eQVzz/h_MHz": {"HSE06": 3.53, "DD-PBE0": 3.56, "r²SCAN": 3.43, "PBEsol": 3.57}, "η_in_HSE06": 0.62}, {"nucleus": "²⁷Al", "count": 3, "place_Å": "-2.46 1.37 2.95", "from_the_nearest_atom_with_the_most_spin_Å": 1.87, "neighbours": "6 O at 1.84 to 1.99 Å", "spin_on_each_atom": {"HSE06": -0.005, "DD-PBE0": -0.005, "r²SCAN": -0.005, "PBEsol": -0.003}, "spin_in_its_sphere_in_HSE06": {"s": -0.002, "p": -0.004}, "isotropic_a_MHz": {"HSE06": -6.52, "DD-PBE0": -6.66, "r²SCAN": -6.5, "PBEsol": -5.77}, "axial_b_MHz": {"HSE06": 0.42, "DD-PBE0": 0.43, "r²SCAN": 0.35, "PBEsol": 0.31}, "principal_values_in_HSE06_MHz": [-7.15, -6.73, -5.68], "axis_of_b_in_HSE06": "0.91 0.05 -0.42", "quadrupole_coupling_eQVzz/h_MHz": {"HSE06": -1.92, "DD-PBE0": -2.0, "r²SCAN": -1.7, "PBEsol": -1.66}, "η_in_HSE06": 0.38}, {"nucleus": "²⁷Al", "count": 3, "place_Å": "0.04 2.67 0.66", "from_the_nearest_atom_with_the_most_spin_Å": 1.94, "neighbours": "6 O at 1.80 to 2.07 Å", "spin_on_each_atom": {"HSE06": -0.006, "DD-PBE0": -0.006, "r²SCAN": -0.006, "PBEsol": -0.004}, "spin_in_its_sphere_in_HSE06": {"s": -0.002, "p": -0.003, "d": -0.001}, "isotropic_a_MHz": {"HSE06": -5.47, "DD-PBE0": -5.55, "r²SCAN": -5.29, "PBEsol": -5.26}, "axial_b_MHz": {"HSE06": 0.47, "DD-PBE0": 0.49, "r²SCAN": 0.4, "PBEsol": 0.34}, "principal_values_in_HSE06_MHz": [-6.05, -5.83, -4.52], "axis_of_b_in_HSE06": "-0.27 -0.66 0.70", "quadrupole_coupling_eQVzz/h_MHz": {"HSE06": 2.56, "DD-PBE0": 2.69, "r²SCAN": 2.27, "PBEsol": 2.08}, "η_in_HSE06": 0.58}, {"nucleus": "¹⁷O", "count": 3, "place_Å": "0.92 1.36 4.19", "from_the_nearest_atom_with_the_most_spin_Å": 2.74, "neighbours": "4 Al at 1.85 to 2.03 Å", "spin_on_each_atom": {"HSE06": 0.019, "DD-PBE0": 0.017, "r²SCAN": 0.026, "PBEsol": 0.032}, "spin_in_its_sphere_in_HSE06": {"s": 0.001, "p": 0.018}, "isotropic_a_MHz": {"HSE06": -0.89, "DD-PBE0": -0.95, "r²SCAN": -1.21, "PBEsol": -0.54}, "core's_part_of_a_in_HSE06_MHz": 0.99, "axial_b_MHz": {"HSE06": -1.18, "DD-PBE0": -1.06, "r²SCAN": -1.51, "PBEsol": -1.65}, "principal_values_in_HSE06_MHz": [-3.25, 0.55, 0.03], "axis_of_b_in_HSE06": "0.01 0.52 0.86", "quadrupole_coupling_eQVzz/h_MHz": {"HSE06": 1.9, "DD-PBE0": 1.93, "r²SCAN": 1.69, "PBEsol": 1.65}, "η_in_HSE06": 0.54}, {"nucleus": "²⁷Al", "count": 3, "place_Å": "4.76 -2.75 2.92", "from_the_nearest_atom_with_the_most_spin_Å": 4.0, "neighbours": "6 O at 1.85 to 1.96 Å", "spin_on_each_atom": {"HSE06": 0.006, "DD-PBE0": 0.006, "r²SCAN": 0.006, "PBEsol": 0.007}, "spin_in_its_sphere_in_HSE06": {"s": 0.001, "p": 0.003, "d": 0.002}, "isotropic_a_MHz": {"HSE06": 1.45, "DD-PBE0": 1.62, "r²SCAN": 1.37, "PBEsol": 1.28}, "axial_b_MHz": {"HSE06": 0.67, "DD-PBE0": 0.62, "r²SCAN": 0.7, "PBEsol": 0.75}, "principal_values_in_HSE06_MHz": [2.8, 0.79, 0.77], "axis_of_b_in_HSE06": "-0.51 0.72 -0.47", "quadrupole_coupling_eQVzz/h_MHz": {"HSE06": 3.19, "DD-PBE0": 3.13, "r²SCAN": 3.05, "PBEsol": 3.03}, "η_in_HSE06": 0.62}], "agreement_between_methods": {"about": "Each is against HSE06. The overlap is 1 − Σ|s − s′|/Σ(|s| + |s′|) over all atoms, and is 1 where their spins are the same. The counts and the mean are over the shells above that have a principal value of 5 MHz or more in HSE06, and the mean is of the changes' sizes, in the principal value whose axis lies nearest to that of HSE06's largest.", "DD-PBE0": {"overlap_of_the_atoms'_spins": 0.97, "shells_with_the_same_sign_of_a": "5 of 5", "same_strongest_shell": true, "mean_change_in_the_largest_principal_value_percent": 3}, "r²SCAN": {"overlap_of_the_atoms'_spins": 0.94, "shells_with_the_same_sign_of_a": "5 of 5", "same_strongest_shell": true, "mean_change_in_the_largest_principal_value_percent": 7}, "PBEsol": {"overlap_of_the_atoms'_spins": 0.84, "shells_with_the_same_sign_of_a": "5 of 5", "same_strongest_shell": true, "mean_change_in_the_largest_principal_value_percent": 14}}, "host_crystal": {"space_group": "R-3c", "primitive_cell_Å": ["-4.7596 0.0000 0.0000", "2.3798 -4.1219 0.0000", "-2.3798 1.3740 4.3321"], "supercell_matrix": [[-2, -3, -1], [0, 2, -1], [3, 0, -1]], "nearest_image_Å": 12.7}, "run_times": ["a rough start in PBEsol or PBEsol+U, an HSE06 relaxation, and the couplings in HSE06 and then in the three other methods, in VASP (189 atoms): 3,885 s on 16 vCPUs (Intel Xeon).", "a rough start in PBEsol or PBEsol+U and an HSE06 relaxation of the other state, in VASP (189 atoms): 1,574 s on 16 vCPUs (AMD EPYC)."]}